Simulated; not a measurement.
{"formula": "RbKTl2Br4", "space_group": "P2/m", "property": "refractive index and optical absorption", "method": {"name": "r²SCAN+rVV10 by independent particles, moved to HSE06's gap, without excitons, local fields, phonons or spin–orbit coupling", "program": "dft", "known_error": "In our tests on 54 crystals with direct gaps over 1.2 eV, it missed the refractive index measured below the gap by 3% on average, while Abbe numbers were about a quarter too high, and absorption near the edge was often only half the measured."}, "notes": ["If p, d or f levels of Tl form a band edge, spin–orbit coupling mixes them, which can shrink the spread between polarisations.", "The onsets share the error of HSE06's gap. In our tests on ten halides of Tl or Pb, HSE06 without spin–orbit coupling missed the measured gap by 0.3 eV on average, either way.", "In our tests on five halides of Tl or Pb, HSE06's gap with the coupling was 0.4 to 1.0 eV narrower than the measured one.", "Coordinates of k are in the reciprocal axes of the conventional cell.", "The remaining notes are on the crystal's structure and ground state.", "Without spin–orbit coupling, the gap in r²SCAN+rVV10 of a halide of Tl or Pb is typically about 10% too narrow.", "With spin–orbit coupling a gap in r²SCAN+rVV10 is usually too narrow, so it needn't be nearer the real one than the gap without."], "caution": "Some of these results are doubtful; see the notes after them.", "structure": {"cell": {"a": 8.176, "b": 4.695, "c": 8.141, "beta": 109.34}, "sites": [["Rb", "1a", 0, 0, 0], ["K", "1f", 0, 0.5, 0.5], ["Tl", "1e", 0.5, 0.5, 0], ["Tl", "1g", 0.5, 0, 0.5], ["Br", "2m", 0.2479, 0, 0.7438], ["Br", "2n", 0.252, 0.5, 0.2564]], "relaxed_in": "r²SCAN+rVV10", "starting_structure": "a calculated one from the Alexandria database"}, "values": {"refractive_index_at_long_wavelengths": 1.87, "electronic_permittivity": 3.5, "refractive_index_at_589_nm": 1.93, "birefringence_at_long_wavelengths": 0.001, "birefringence_at_589_nm": 0.001, "abbe_number": 22, "onset_of_direct_absorption_at_1_per_μm_eV": 4.31, "onset_above_band_gap_eV": 0.23, "onset_of_direct_absorption_at_10_per_μm_eV": 4.93, "direct_absorption_at_589_nm_per_μm": 0, "efficiency_of_an_ideal_solar_cell_0.5_μm_thick_by_direct_absorption_percent": 0.0}, "ground_state": {"method": "r²SCAN+rVV10", "program": "dft", "energy_above_hull_meV_per_atom": 24, "magnetic_order": "none"}, "notes_on_the_results": {"notes": ["Every transition is moved up by 0.52 eV, which makes the least direct gap 4.07 eV, as in HSE06. That is also its band gap.", "The transition across r²SCAN+rVV10's least direct gap, at the zone-boundary point k = (0.5, 0, 0), is allowed: its Kane energy 2|p|²/m is 1.09 eV, as a mean over polarisations.", "Some polarisation reaches 1 per μm at 4.10 eV, and at 4.71 eV all of them do, a spread of 0.60 eV. The first polarisation lies perpendicular to the bc plane and the last at 4° from c, 86° apart.", "Up to 11 eV, the mean ε₂, smoothed by 0.1 eV, has peaks of 7.1 at 6.4 eV, 5.9 at 7.4 eV, 3.0 at 8.9 eV and 2.4 at 10.4 eV.", "Spin–orbit coupling, which is left out, narrows the least direct gap by 0.21 eV, and may move the onsets by as much."]}, "run_times": {"this_property": ["HSE06 single point with band energies (8 atoms, 16 k-points, bands at 2 k-points): 13 s on 16 vCPUs (Intel Xeon).", "r²SCAN+rVV10 single point with independent-particle optics (8 atoms, 54 k-points, 87 bands, k·p interpolation between the k-points): 78 s on 4 vCPUs (Intel Xeon).", "r²SCAN+rVV10 single point with independent-particle optics (8 atoms, 54 k-points, 1 k-point for the optics, 24 empty bands): 38 s on 4 vCPUs (Intel Xeon).", "Together these used 11 vCPU-minutes."]}}